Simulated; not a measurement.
{"formula": "GdI3", "space_group": "C2/m", "property": "electric field gradients and quadrupole couplings", "method": {"name": "r²SCAN+rVV10", "program": "dft", "known_error": "In our tests on 74 crystals, none a known magnet or with a U, 83 quadrupole couplings lay typically 10% from the measured ones, but small ones can be far off, and in four salts with nearly degenerate d orbitals Fe's Mössbauer splittings were mostly 1.6 to 3 times too large."}, "notes": ["The gradients are for atoms at rest. Vzz is the tensor's principal value of largest size. A coupling is the size of eQVzz/h, for the isotope's tabulated quadrupole moment Q (Stone, IAEA, INDC(NDS)-0833, 2021). A site's number counts its element's sites in the structure's order.", "Spin–orbit coupling is left out, which can move the gradients at and beside Gd and I. In our tests it moved some heavy elements' by next to nothing, and Bi's in Bi₂Se₃ by over half.", "The gradient at Gd is less sure than the known error says: in our tests on three metals, Gd's was 0.4 to 1.6 times the measured one.", "The gradients are those of the magnetic state, whose order, uneven filling of the orbitals or slight distortion can give a site a gradient or an asymmetry that the structure's symmetry forbids. Where it makes a site's atoms differ, the largest is given. An NQR line leaves out the hyperfine field of that order, which would split it.", "The remaining notes are on the crystal's structure and ground state.", "The gap of a halide in r²SCAN+rVV10 is typically 25 to 35% too narrow, by our tests.", "With spin–orbit coupling a gap in r²SCAN+rVV10 is usually too narrow, so it needn't be nearer the real one than the gap without.", "r²SCAN+rVV10 can choose the wrong magnetic order, or give one to a crystal that really has none."], "structure": {"cell": {"a": 7.569, "b": 13.096, "c": 7.444, "beta": 109.8}, "sites": [["Gd", "4g", 0, 0.1665, 0], ["I", "4i", 0.2407, 0, 0.2548], ["I", "8j", 0.2463, 0.1704, 0.7495]], "relaxed_in": "r²SCAN+rVV10", "starting_structure": "a calculated one from the Alexandria database"}, "values": {"sites": {"Gd": {"Vzz_1e21_V_per_m2": -0.21, "asymmetry": 0.33, "isotope": "155Gd", "quadrupole_coupling_size_MHz": 6.49, "highest_NQR_line_MHz": 3.3}, "I1": {"Vzz_1e21_V_per_m2": -14.9, "asymmetry": 0.01, "Vzz_axis": "at 89° to its shortest bond (to Gd)", "isotope": "127I", "quadrupole_coupling_size_MHz": 248, "highest_NQR_line_MHz": 74.5}, "I2": {"Vzz_1e21_V_per_m2": -14.7, "asymmetry": 0.05, "Vzz_axis": "at 88° to its shortest bond (to Gd)", "isotope": "127I", "quadrupole_coupling_size_MHz": 244, "highest_NQR_line_MHz": 73.1}}}, "ground_state": {"method": "r²SCAN+rVV10", "program": "dft", "energy_above_hull_meV_per_atom": 0, "magnetic_order": "antiferromagnetic"}, "notes_on_the_results": {"notes": ["By Löwdin's projections, I1's p orbital along the axis of Vzz holds 1.84 electrons, and the two across it 1.73 each on average; I2's p orbital along the axis of Vzz holds 1.84 electrons, and the two across it 1.73 each on average. These counts move charge from anions to cations, so they compare only between sites with like neighbours, and to about 0.03 electron. In our tests an imbalance of under 0.2 electron followed the gradient poorly."]}, "run_times": {"this_property": ["r²SCAN+rVV10 single point with electric field gradients (8 atoms, 5×5×5 k-mesh, spin-polarised): 53 s on 16 vCPUs (AMD EPYC).", "r²SCAN+rVV10 single point (8 atoms, 5×5×5 k-mesh, spin-polarised): 2.0 min on 16 vCPUs (Intel Xeon).", "Together these used 46 vCPU-minutes."]}}